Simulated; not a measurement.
{"formula": "CoScO3", "space_group": "Pnma", "property": "relaxed structure and formation energy", "method": {"name": "r²SCAN+U (U = 2.3 eV on Co)", "program": "dft", "known_error": "On oxides and halides with a U in our tests, it missed measured formation enthalpies by 0.03 eV per atom and volumes by 1% on average. Its competing phases and elements may have used any of our builds. Put on one zero, their energies agreed within 0.13 meV per atom in nine of ten, but about one magnetic run in fifty ended in another state."}, "notes": ["A learned potential took the relaxation's first steps, and DFT finished it. No distortion of lower symmetry was looked for, except any that an order of spins or orbitals brings, so the crystal may be unstable against one.", "The hull is built from a list of measured and predicted phases of these elements, in the same method. Most of those were relaxed by a learned potential and then loosely by DFT, which in a few left the potential's cell as it was.", "The energies of the metals with a U, and of O₂, F₂ and Cl₂, each have a shift that is fitted to measured formation enthalpies.", "A label such as O1 counts that element's sites, in the structure's order.", "The formation energy is relative to Co's fitted energy, hcp Sc (ferromagnetic in r²SCAN, unlike the real metal; the moments lower that metal by about 40 meV per Sc atom) and O₂'s fitted energy.", "The relaxed crystal is itself among the listed phases, one from the Materials Project.", "In a compound of low-spin Fe, Co or Ni without moments, the gap in r²SCAN+U can be too wide as well as too narrow."], "values": {"formation_energy_eV_per_atom": -2.538, "energy_above_hull_meV_per_atom": 46, "band_gap_eV": 2.06, "gap_is_direct": false, "least_direct_gap_eV": 2.1, "density_g_per_cm3": 5.45, "volume_Å3_per_atom": 9.26, "magnetic_order": "none", "dimensions_of_bonding": 3, "is_polar": false, "nearest_neighbours_Å": {"Co–O": 1.91, "Sc–O": 2.07}, "neighbours": {"Co": "6 O (4 at 1.91 and 2 at 1.92 Å) [CoO₆ octahedron]", "Sc": "8 O at 2.07 to 2.55 Å [1 more O at 3.03 Å]", "O1": "2 Co at 1.92 Å and 2 Sc at 2.07 and 2.10 Å", "O2": "2 Co at 1.91 Å and 3 Sc (1 at 2.10, 1 at 2.28 and 1 at 2.55 Å)"}, "shortest_distances_of_other_pairs_Å": {"Co–Sc": 2.85, "Sc–Sc": 3.42, "Co–Co": 3.58}, "lowest_mixture_of_other_formulas": [{"formula": "Sc2O3", "space_group": "Ia-3", "share_of_atoms": 0.5, "formation_energy_eV_per_atom": -3.946, "structure_is_from": "the Materials Project"}, {"formula": "Co3O4", "space_group": "Fd-3m", "share_of_atoms": 0.467, "formation_energy_eV_per_atom": -1.309, "structure_is_from": "the Materials Project"}, {"formula": "O2", "share_of_atoms": 0.033}], "energy_above_that_mixture_meV_per_atom": 46}, "structure": {"cell": {"a": 5.27, "b": 7.155, "c": 4.912}, "sites": [["Co", "4a", 0, 0, 0], ["Sc", "4c", 0.0795, 0.25, 0.4725], ["O", "4c", 0.451, 0.25, 0.6292], ["O", "8d", 0.1924, 0.5641, 0.6846]], "relaxed_in": "r²SCAN+U (U = 2.3 eV on Co)", "before_relaxation": {"source": "a calculated one from the Materials Project", "space_group": "Pnma", "cell": {"a": 5.41, "b": 7.656, "c": 5.012}, "sites": [["Co", "4a", 0, 0, 0], ["Sc", "4c", 0.0762, 0.25, 0.4765], ["O", "4c", 0.4363, 0.25, 0.6454], ["O", "8d", 0.1826, 0.5718, 0.695]]}}, "notes_on_the_results": {"notes": ["Through its 6 O, Co shares faces with 2 Sc, edges with 4 Sc, and corners with 6 Co (Co–O–Co 138 to 141°) and 2 Sc. Through its 8 O, Sc shares faces with 2 Co, edges with 4 Co and 4 Sc, and corners with 2 Co and 6 Sc.", "No other structure of this formula was found to lie lower.", "This is the lowest state found from six collinear starts. With the two compared states relaxed and with the full k-points, the best magnetic state is antiferromagnetic, with moments of up to 2.9 μB, and lies 331 meV per Co higher.", "Occupations of the d shells' natural orbitals, out of 1 for each spin, with U = 2.3 eV on Co: Co, 0.99 × 3, 0.34, 0.33 in both spins.", "A run that starts from free atoms' orbitals, with high parallel spins, ends instead in a metal with moments of 1.9 μB. That lies 99 meV per atom above the lowest state that a search of the orbitals finds, with both on a starting guess that a learned potential had relaxed and DFT hadn't.", "The band gap is indirect, from the zone-boundary point k = (0.5, 0, 0.5) to Γ. The least direct gap lies at the zone-boundary point k = (0.5, 0, 0.5). Here k is in the reciprocal axes of the conventional cell."]}, "run_times": {"relaxation_and_ground_state": ["The learned potential PET-OMat, first guess at the structure, which DFT may not use (20 atoms): 9 s on 4 vCPUs (AMD EPYC).", "r²SCAN+U single point, 10 runs (20 atoms): from 3 s (36 k-points, light settings) to 70 s (72 k-points, spin-polarised) on 4 vCPUs, summing to 4.2 min.", "r²SCAN+U single point, 5 runs (spin-polarised): from 9 s (20 atoms, 96 k-points, light settings) to 68 s (20 atoms, 200 k-points) on 16 vCPUs, summing to 2.8 min.", "r²SCAN+U search for the lowest filling of the orbitals, 2 runs (20 atoms, 18 k-points, spin-polarised, light settings): 7.0 to 16 min each on 4 vCPUs.", "r²SCAN+U relaxation, 3 runs (20 atoms): from 11 s (200 k-points, 5 steps) to 20 s (72 k-points, spin-polarised, 5 steps) on 16 vCPUs (AMD EPYC), summing to 50 s.", "r²SCAN+U single point with band energies, 2 runs (20 atoms, 200 k-points): 8 s (bands at 91 k-points) and 13 s (bands at 19 k-points) on 16 vCPUs.", "Together these used 2.9 vCPU-hours."]}}